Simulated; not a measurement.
{"formula": "TeI", "space_group": "C2/m", "property": "refractive index and optical absorption", "method": {"name": "r²SCAN with spin–orbit coupling, by independent particles, with the shift that would give HSE06's gap without the coupling, and without excitons, local fields or phonons", "program": "dft", "known_error": "In our tests it missed 15 measured gaps of compounds of Tl, Pb or Bi by 0.4 eV on average, mostly too low, and eight refractive indices were 4% too high."}, "notes": ["Each transition is smeared by 0.1 eV, which limits how well an onset is placed.", "Local fields would lower the index and the absorption most for light polarised perpendicular to its chains.", "The onsets share the error of HSE06's gap. In our tests on 150 semiconductors to which it gave 1 to 4 eV, HSE06 missed the measured gap by 0.3 eV on average, and was up to about 1 eV too narrow in ionic ones.", "The remaining notes are on the crystal's structure and ground state.", "With spin–orbit coupling a gap in r²SCAN+rVV10 is usually too narrow, so it needn't be nearer the real one than the gap without."], "caution": "Some of these results are doubtful; see the notes after them.", "structure": {"cell": {"a": 15.622, "b": 4.199, "c": 12.144, "beta": 128.93}, "sites": [["Te", "4i", 0.0813, 0, 0.3433], ["Te", "4i", 0.302, 0, 0.6833], ["I", "4i", 0.1049, 0, 0.9403], ["I", "4i", 0.3431, 0, 0.3122]], "relaxed_in": "r²SCAN+rVV10", "starting_structure": "a measured one from the Crystallography Open Database"}, "values": {"refractive_index_at_long_wavelengths": 3.49, "electronic_permittivity": 12.2, "refractive_index_at_589_nm": 4.6, "refractive_index_at_589_nm_by_polarisation": {"at 4° from c": 3.87, "along b": 4.53, "nearly perpendicular to the bc plane": 5.33}, "birefringence_at_long_wavelengths": 0.575, "birefringence_at_589_nm": 1.467, "abbe_number": null, "onset_of_direct_absorption_at_1_per_μm_eV": 1.39, "onset_above_band_gap_eV": 0.23, "onset_of_direct_absorption_at_10_per_μm_eV": 1.71, "direct_absorption_at_589_nm_per_μm": 22, "efficiency_of_an_ideal_solar_cell_0.5_μm_thick_by_direct_absorption_percent": 26.2}, "measured": ["Measured on TeI (α, P-1): electronic permittivity 12."], "ground_state": {"method": "r²SCAN+rVV10", "program": "dft", "energy_above_hull_meV_per_atom": 0, "magnetic_order": "none"}, "notes_on_the_results": {"notes": ["Every transition is moved up by 0.43 eV, which without the coupling would make the least direct gap 1.62 eV, as in HSE06. The coupling narrows r²SCAN's least direct gap by 0.23 eV, to 0.96 eV, which the shift makes 1.39 eV. It narrows r²SCAN's band gap by 0.16 eV, and the same change turns the 1.33 eV in HSE06 into 1.16 eV.", "Some polarisation reaches 1 per μm at 1.39 eV, and at 1.49 eV all of them do, a spread of 0.10 eV. The first polarisation lies along b and the last at 51° from c, 90° apart.", "Up to 8 eV, the mean ε₂, smoothed, has a peak of 21 at 3.1 eV.", "Light of 589 nm lies above the direct gap, so the index there is the real part of a complex one, which we haven't tested and which can change fast with the wavelength. The mean index rises by 0.1003 from 656 to 486 nm, for an Abbe number of 36.0, which doesn't count, since the crystal absorbs at or near those wavelengths.", "Sunlight (AM1.5G) offers 41.7 mA/cm² above the band gap of 1.16 eV, of which a film 500 nm thick on a mirror, with no reflection at its front, absorbs 32.9 by direct transitions. With only the radiative loss of a perfect absorber with that gap, a film's efficiency would be 26.2%.", "Without the coupling, by the same functional and shift, absorption would reach 1 per μm at 1.70 eV, which is 0.37 eV above its band gap of 1.33 eV; the spread between polarisations would be 0.11 eV; at 589 nm the absorption would be 16 per μm and the index 4.88; a film's efficiency would be 21.5%.", "The remaining notes are on the crystal's structure and ground state.", "At its size, the gap in r²SCAN+rVV10 is typically 20 to 40% too narrow, by our tests, and can be under half the real one."]}, "run_times": {"this_property": ["r²SCAN single point, 2 runs (8 atoms): 9 s (36 k-points) and 14 s (120 k-points) on 4 vCPUs (Intel Xeon).", "r²SCAN single point with band energies, 3 runs (8 atoms, 81 k-points): from 13 s (bands at 15 k-points) to 37 s (bands at 133 k-points) on 4 vCPUs (Intel Xeon 6975P-C), summing to 66 s.", "HSE06 single point with band energies (8 atoms, 60 k-points, bands at 6 k-points): 56 s on 16 vCPUs (Intel Xeon).", "r²SCAN+SOC single point with band energies (8 atoms, 60 k-points, with a search for the band edges over many further k-points): 16 s on 16 vCPUs (AMD EPYC).", "r²SCAN+SOC single point with independent-particle optics (8 atoms, 135 k-points, 1,080-point k-mesh for the optics, 106 empty bands): 53 min on 16 vCPUs (AMD EPYC).", "r²SCAN single point with independent-particle optics (8 atoms, 135 k-points, 1,080-point k-mesh for the optics, 53 empty bands): 1.8 min on 16 vCPUs (AMD EPYC).", "r²SCAN single point with independent-particle optics (8 atoms, 108 k-points, 53 empty bands): 10 min on 4 vCPUs (AMD EPYC).", "Together these used 16 vCPU-hours."]}}